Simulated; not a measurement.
{"formula": "Mg14GaSb", "space_group": "P-6m2", "property": "optical response and colour of a metal", "method": {"name": "r²SCAN", "program": "dft", "known_error": "In our tests on 21 metals, its reflectance near 633 nm missed the measured one by 4 percentage points in the median, but by 19 to 28 in copper, TiN and AuAl₂, and in an earlier test by 38 in VN."}, "notes": ["The spectrum is that of independent particles, without local fields or spin–orbit coupling. The free electrons' damping isn't calculated, but taken as 0.1 eV. The transitions between bands are smeared by 0.1 eV, and their lifetimes, which would smooth peaks and dips, are left out.", "A reflectance is a flat surface's at normal incidence, and the colour is that of its mirror reflection in daylight. They and ε are means over polarisations. The film is free-standing and has that mean ε, and the sunlight is AM1.5G. The sphere is far smaller than the wavelength, and a value for a range is a mean over photon energy.", "The lowest plasmon is taken as the first energy at which ε₁ rises through zero with an ε₂ under 2, or under 5 if that zero is sharp. The strongest peak of energy loss can lie far higher. Over 8 eV ε₁ often grazes zero, so the plasmon can be many eV wide, and another zero could have counted. Its energy hasn't been tested against measurement."], "caution": "The crystal's structure or ground state is in some doubt; see the notes after the results.", "structure": {"cell": {"a": 6.287, "c": 10.297}, "sites": [["Mg", "2g", 0, 0, 0.2503], ["Mg", "3j", 0.8343, 0.1657, 0], ["Mg", "3k", 0.8336, 0.1664, 0.5], ["Mg", "6n", 0.4999, 0.5001, 0.2445], ["Ga", "1c", "1/3", "2/3", 0], ["Sb", "1d", "1/3", "2/3", 0.5]], "relaxed_in": "r²SCAN", "starting_structure": "a calculated one from the Materials Project"}, "values": {"unscreened_plasma_energy_of_free_electrons_eV": 4.57, "least_unscreened_plasma_energy_over_polarisations_eV": 4.36, "polarisation_of_plasmon_and_onset": "along c", "lowest_plasmon_eV": 11.66, "interband_onset_eV": null, "reflectance_percent": {"450 nm": 85, "550 nm": 85, "633 nm": 84, "650 nm": 84}, "permittivity_at_633_nm": {"ε1": -32, "ε2": 20}, "interband_ε2": {"0.5 eV": 162, "0.75 eV": 114, "1 eV": 79, "1.25 eV": 54, "1.5 eV": 42, "2 eV": 19, "3 eV": 5.2, "5 eV": 1.0}, "plasmonic_quality_−ε1/ε2_at_633_nm": 1.6, "colour_CIELAB": {"L*": 94, "a*": 0, "b*": 0, "C*": 0}, "sunlight_absorbed_by_an_opaque_piece_percent": 17, "daylight_through_a_10_nm_film_percent": 17, "width_of_hyperbolic_range_eV": 0.0, "absorption_of_a_small_sphere_in_water_um2_per_um3": {"400 to 700 nm": 6.3, "700 to 1350 nm": 1.7}, "mean_interband_ε2_from_800_to_2500_nm": 83}, "ground_state": {"method": "r²SCAN", "program": "dft", "energy_above_hull_meV_per_atom": 68, "magnetic_order": "none"}, "notes_on_the_results": {"notes": ["The free electrons' plasma energy is 4.57 eV (4.4 across c and 5.0 along c). The plasmon is given for light polarised along c, where the crystal conducts best. With the transitions between bands, the lowest plasmon lies at 11.66 eV, where that polarisation's ε₁ rises through zero and ε₂, with the free electrons' part, is 0.10.", "For light polarised along c, the ε₂ of the transitions between bands is already over 1 at 0.3 eV, the lowest energy that is looked at, so no onset is given. A clear window, in which it stays under 1 just above the plasmon, is looked for only where the plasmon lies under 5 eV.", "At 633 nm, depending on the polarisation, it reflects 83% across c and 87% along c, a contrast of 5 points by the unrounded values.", "The absorption of a small sphere of it in water has no strong, clear peak between 0.5 and 5 eV, but rises to 200 μm² per μm³ by 5 eV. The sphere's plasmon needs ε₁ near −3.5 and a small ε₂.", "The remaining notes are on the crystal's structure and ground state.", "Learned potentials relaxed some other structures of this formula and put them higher, and DFT didn't calculate them, so one may still be lower."]}, "run_times": {"this_property": ["r²SCAN single point with independent-particle optics (16 atoms, 245 k-points, 189 bands, k·p interpolation between the k-points): 3.4 min on 4 vCPUs (Intel Xeon)."]}}